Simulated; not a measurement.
{"formula": "FeCoSn4", "space_group": "I422", "property": "altermagnetism and spin splitting", "method": {"name": "r²SCAN", "program": "dft", "known_error": "Its classing of a given order agreed with a second analysis for all 137 antiferromagnets in our tests, so it is as sure as the calculated order and structure."}, "notes": ["The values leave out spin–orbit coupling.", "The remaining notes are on the crystal's structure and ground state.", "r²SCAN puts the magnetic metals Cr, Fe and Co too low in energy beside many of their compounds, so one that has been made can seem unstable, most of all where that element is among its competing phases. r²SCAN puts grey tin, the reference for Sn, about 0.1 eV per atom too far below white tin, the metal (against the real difference in Mehl et al., arXiv:2010.07168). So a metal's formation energy can be about 0.1 eV too high for each Sn atom, as our fit to measured intermetallics also finds, with a wide scatter. That changes its energy above the hull only where elemental Sn is a competing phase.", "r²SCAN can give a metal moments that are too large, or that the real one lacks, and can choose the wrong order."], "caution": "The crystal's structure or ground state is in some doubt; see the notes after the results.", "values": {"is_altermagnet": false, "largest_spin_moment_within_a_sphere_μB": 2.53}, "structure": {"cell": {"a": 6.556, "c": 5.312}, "sites": [["Fe", "2a", 0, 0, 0], ["Co", "2b", 0, 0, 0.5], ["Sn", "8j", 0.3375, 0.8375, 0.25]], "relaxed_in": "r²SCAN", "starting_structure": "a calculated one from the Materials Project"}, "ground_state": {"method": "r²SCAN", "program": "dft", "energy_above_hull_meV_per_atom": 213, "magnetic_order": "antiferromagnetic"}, "notes_on_the_results": {"notes": ["In the calculated order, spins are parallel out to 2.66 Å, and opposed in 1/4 of the Co–Fe pairs at 4.64 Å and in none of the Co–Co pairs at 5.31 Å. The real crystal's pattern can be another.", "It isn't an altermagnet, since a translation takes one spin's atoms to the other's, which makes the two spins' bands the same at every k-point. None of the orders that were searched is one.", "The remaining notes are on the crystal's structure and ground state.", "In its magnetic order, a distortion shifts atoms by up to 0.02 Å, which is averaged out in the structure that is given."]}}